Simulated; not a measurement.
{"formula": "Hf2PdZnGe2", "space_group": "Pmc2_1", "property": "electric field gradients and quadrupole couplings", "method": {"name": "r²SCAN", "program": "our DFT code", "known_error": "In our tests on 74 crystals, 83 quadrupole couplings of various elements lay typically 10% from the measured ones, and within 25% four times in five, though small ones can be far off."}, "notes": ["The gradients are for atoms at rest. Vzz is the tensor's principal value of largest size. A coupling is the size of eQVzz/h, for the isotope's tabulated quadrupole moment Q (Stone, IAEA, INDC(NDS)-0833, 2021). A site's number counts its element's sites in the structure's order.", "Spin–orbit coupling is left out, which can move the gradients at and beside Hf. In our tests it moved some heavy elements' by next to nothing, and Bi's in Bi₂Se₃ by over half.", "The gradient at Pd is what is left of large parts that cancel. In our repeats of gradients over 0.3 × 10²¹ V/m² that passed our other checks, our DFT code's and VASP's sizes differed by over a quarter at 3 of 36 sites of Pd and 12 of 55 of Pt."], "caution": "Some of these results are doubtful; see the notes after them.", "values": {"sites": {"Hf1": {"Vzz_1e21_V_per_m2": -8.14, "asymmetry": 0.08, "isotope": "177Hf", "quadrupole_coupling_size_MHz": 663, "highest_NQR_line_MHz": 142}, "Hf2": {"Vzz_1e21_V_per_m2": -6.7, "asymmetry": 0.55, "isotope": "177Hf", "quadrupole_coupling_size_MHz": 546, "highest_NQR_line_MHz": 113}, "Pd": {"Vzz_1e21_V_per_m2": -2.13, "asymmetry": 0.84, "isotope": "105Pd", "quadrupole_coupling_size_MHz": 34.0, "highest_NQR_line_MHz": 9.21}, "Zn": {"Vzz_1e21_V_per_m2": 1.22, "asymmetry": 0.8, "Vzz_axis": "at 32° to its shortest bond (to Ge)", "isotope": "67Zn", "quadrupole_coupling_size_MHz": 3.61, "highest_NQR_line_MHz": 0.988}, "Ge1": {"Vzz_1e21_V_per_m2": 6.84, "asymmetry": 0.65, "isotope": "73Ge", "quadrupole_coupling_size_MHz": 32.4, "highest_NQR_line_MHz": 5.21}, "Ge2": {"Vzz_1e21_V_per_m2": 9.78, "asymmetry": 0.04, "isotope": "73Ge", "quadrupole_coupling_size_MHz": 46.4, "highest_NQR_line_MHz": 7.73}}}, "structure": {"cell": {"a": 3.918, "b": 7.765, "c": 6.602}, "sites": [["Hf", "2a", 0, 0.0711, 0], ["Hf", "2b", 0.5, 0.4223, 0.053], ["Pd", "2a", 0, 0.3151, 0.3809], ["Zn", "2b", 0.5, 0.1846, 0.6833], ["Ge", "2a", 0, 0.3757, 0.7629], ["Ge", "2b", 0.5, 0.1251, 0.2927]], "relaxed_in": "r²SCAN", "starting_structure": "a calculated one, made by putting other elements into a structure from the Materials Project or the Crystallography Open Database and relaxing it with the learned potential PET-OMat"}, "ground_state": {"method": "r²SCAN", "program": "our DFT code", "energy_above_hull_meV_per_atom": 62, "magnetic_order": "none"}, "notes_on_the_results": {"notes": ["At Hf1, Hf2, Pd, Ge1 and Ge2, a coarser mesh of k-points may change the gradient by up to a quarter, or by 0.04 × 10²¹ V/m² where it is small.", "Where the asymmetry is near 1, Vzz's sign and axis say little."]}, "run_times": {"this_property": ["Our DFT code, r²SCAN single point with electric field gradients, 2 runs (12 atoms): 41 s (450 k-points) and 69 s (924 k-points) on 16 vCPUs (Intel Xeon)."]}}